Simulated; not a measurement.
{"formula": "Ca2B5O9Cl·H2O", "space_group": "P1", "property": "spin–orbit splittings at the band edges", "method": {"name": "r²SCAN with spin–orbit coupling", "program": "dft", "known_error": "In our tests on 11 semiconductors with no atom heavier than tellurium, r²SCAN's split-off energies were typically 5% under the measured ones (in Carrier and Wei, arXiv:cond-mat/0403409), while its gaps are usually too narrow, and its spin splittings have had only one test against measurement (Sakano et al., arXiv:1205.3005)."}, "notes": ["The bands, and so the gap, were made self-consistent with spin–orbit coupling, with no atom moved.", "Coordinates of k are in the reciprocal axes of the conventional cell.", "The remaining notes are on the crystal's structure and ground state.", "The gap in r²SCAN is typically 20 to 30% too narrow, by our tests."], "values": {"r²SCAN_gap_without_the_coupling_eV": 5.95, "r²SCAN_gap_with_the_coupling_eV": 5.95, "valence_top_at": "zone-boundary point k = (0.5, 0.5, 0)", "conduction_bottom_at": "Γ", "valence_spin_splitting_meV": 0, "valence_spin_splitting_coefficient_α_eV_Å": "under 0.05", "conduction_spin_splitting_meV": 0, "conduction_spin_splitting_coefficient_α_eV_Å": "under 0.05"}, "structure": {"cell": {"a": 6.292, "b": 6.48, "c": 17.49, "alpha": 84.04, "beta": 79.78, "gamma": 61.06}, "sites": [["Ca", "1a", 0, 0, 0], ["Ca", "1a", 0.0332, 0.4688, 0.152], ["Ca", "1a", 0.2106, 0.9092, 0.6691], ["Ca", "1a", 0.3111, 0.0375, 0.3379], ["Ca", "1a", 0.3616, 0.4742, 0.4852], ["Ca", "1a", 0.704, 0.4557, 0.8187], ["H", "1a", -0.0272, 0.9532, 0.1727], ["H", "1a", 0.4523, 0.9931, 0.8398], ["H", "1a", 0.6468, 0.937, 0.5115], ["H", "1a", 0.7347, 0.8868, 0.8303], ["H", "1a", 0.7218, 0.9881, 0.1545], ["H", "1a", 0.8223, 0.0448, 0.4972], ["B", "1a", 0.1515, 0.4347, 0.8604], ["B", "1a", 0.2361, 0.5876, 0.3276], ["B", "1a", 0.262, 0.4282, 0.7106], ["B", "1a", 0.371, 0.3228, 0.9707], ["B", "1a", 0.465, 0.4745, 0.1938], ["B", "1a", 0.5182, 0.8781, 0.9978], ["B", "1a", 0.5694, 0.4773, 0.0437], ["B", "1a", 0.6096, 0.0303, 0.6662], ["B", "1a", 0.6847, 0.364, 0.3035], ["B", "1a", 0.6819, 0.3642, 0.661], ["B", "1a", 0.7921, 0.4867, 0.5273], ["B", "1a", 0.829, 0.9197, 0.3348], ["B", "1a", 0.8848, 0.5143, 0.3775], ["B", "1a", 0.9066, 0.5894, 0.6365], ["B", "1a", 0.9232, 0.5454, 0.9934], ["O", "1a", 0.0719, 0.8466, 0.3347], ["O", "1a", 0.1112, 0.4459, 0.7863], ["O", "1a", 0.109, 0.6049, 0.6568], ["O", "1a", 0.1365, 0.4593, 0.3834], ["O", "1a", 0.151, 0.507, 0.0131], ["O", "1a", 0.2571, 0.5209, 0.2469], ["O", "1a", 0.3487, 0.1025, 0.9827], ["O", "1a", 0.3636, 0.1852, 0.6813], ["O", "1a", 0.3702, 0.3801, 0.8838], ["O", "1a", 0.4293, 0.7203, 0.0112], ["O", "1a", 0.434, 0.4641, 0.1198], ["O", "1a", 0.4649, 0.546, 0.3472], ["O", "1a", 0.4588, 0.4823, 0.7173], ["O", "1a", 0.5899, 0.3029, 0.9918], ["O", "1a", 0.6038, 0.8563, 0.8216], ["O", "1a", 0.6274, 0.4464, 0.5814], ["O", "1a", 0.6617, 0.0723, 0.4888], ["O", "1a", 0.6641, 0.1416, 0.3153], ["O", "1a", 0.6649, 0.81, 0.6475], ["O", "1a", 0.6823, 0.4223, 0.2175], ["O", "1a", 0.7402, 0.7616, 0.3493], ["O", "1a", 0.7581, 0.4841, 0.4533], ["O", "1a", 0.7612, 0.8058, 0.9967], ["O", "1a", 0.7793, 0.1035, 0.6664], ["O", "1a", 0.8198, 0.4242, 0.0506], ["O", "1a", 0.871, 0.4026, 0.6806], ["O", "1a", 0.904, 0.3459, 0.3236], ["O", "1a", 0.8998, 0.9033, 0.1389], ["O", "1a", 0.9494, 0.467, 0.9142], ["O", "1a", 0.9575, 0.5397, 0.5503], ["Cl", "1a", 0.0408, 0.9708, 0.835], ["Cl", "1a", 0.2143, 0.9561, 0.5041], ["Cl", "1a", 0.3512, 1.0015, 0.1783]], "relaxed_in": "r²SCAN", "starting_structure": "a measured one from the Crystallography Open Database"}, "ground_state": {"method": "r²SCAN", "program": "dft", "energy_above_hull_meV_per_atom": 0, "magnetic_order": "none"}, "notes_on_the_results": {"notes": ["Without the coupling, neither edge is a threefold level that lies clear of the other bands, so no split-off energy is given.", "Spins at the valence edge: the band's two branches lie within 1 meV of each other. Near the zone-boundary point k = (0.5, 0.5, 0) they have no splitting that is linear in k, or one with a coefficient under 0.05 eV Å.", "Spins at the conduction edge: the band's two branches lie within 1 meV of each other. Near Γ they have no splitting that is linear in k, or one with a coefficient under 0.05 eV Å."]}, "run_times": {"this_property": ["r²SCAN+SOC single point with band energies (60 atoms, 24 k-points, with a search for the band edges over many further k-points): 5.2 min on 16 vCPUs (Intel Xeon)."]}}